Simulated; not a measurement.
{"formula": "Ca4SiP", "space_group": "P4/mmm", "property": "plasma frequency and Fermi velocity", "method": {"name": "r²SCAN", "program": "The DFT code and BoltzTraP2 26.3.1", "known_error": "In our tests on 28 metals, its plasma frequencies missed the measured ones by 13% in the median and were mostly too high, most of all in the magnets Fe and FeSn, at 1.7 and 2.6 times the measured."}, "notes": ["BoltzTraP2 interpolated the bands from 126 irreducible k-points. The sums over the Fermi surface are at 300 K, without spin–orbit coupling. The plasma frequency is Drude's, unscreened. All electrons are taken to have one mean free path λ, which isn't calculated. Correlations that make electrons heavier are left out."], "structure": {"cell": {"a": 4.941, "c": 6.967}, "sites": [["Ca", "4i", 0, 0.5, 0.2518], ["Si", "1a", 0, 0, 0], ["P", "1d", 0.5, 0.5, 0.5]], "relaxed_in": "r²SCAN", "starting_structure": "a calculated one from the Alexandria database"}, "values": {"plasma_frequency_eV": 2.63, "rms_fermi_velocity_1e5_m_per_s": 4.21, "resistivity_times_mean_free_path_1e-16_ohm_m2": 30.5, "lowest_plasma_frequency_eV": 2.51, "highest_plasma_frequency_eV": 2.85, "resistivity_times_mean_free_path_along_best_axis_1e-16_ohm_m2": 26.2, "resistivity_times_mean_free_path_along_worst_axis_1e-16_ohm_m2": 33.3}, "ground_state": {"method": "r²SCAN", "program": "dft", "energy_above_hull_meV_per_atom": 17, "magnetic_order": "none"}, "notes_on_the_results": {"notes": ["The plasma frequency is 2.51 eV in the ab plane and 2.85 along c, with a root mean square of 2.63. On their own k-mesh, these sums have 0.42 states per eV and atom at the Fermi level.", "The resistivity times λ is 33.3 × 10⁻¹⁶ Ω m² in the ab plane and 26.2 along c, with a harmonic mean of 30.5."]}, "run_times": {"this_property": ["r²SCAN single point with band energies, 2 runs (6 atoms, 256 k-points): 14 s (bands at 126 k-points) and 16 s (bands at 60 k-points) on 4 vCPUs (AMD EPYC).", "r²SCAN single point with band energies (6 atoms, 256 k-points, bands at 320 k-points): 9 s on 16 vCPUs (AMD EPYC).", "BoltzTraP2, band interpolation and Boltzmann transport, 2 runs (6 atoms, 2 bands): 2 s (60 irreducible k-points) and 3 s (126 irreducible k-points) on 4 vCPUs (AMD EPYC).", "Together these used 4.7 vCPU-minutes."]}}